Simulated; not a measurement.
{"formula": "Y4Ni3MnO12", "space_group": "P-1", "property": "orbital make-up of the electronic states", "method": {"name": "r²SCAN+U (U = 2.4 eV on Ni and 1.7 eV on Mn), with Löwdin's projections of the states", "program": "our DFT code", "known_error": "In our tests on eleven compounds of Cr to Ni, VASP's U, which acts on other orbitals than our DFT code's, gave the d states 1 to 9 points more of the valence edge, in one made the lowest empty state another band's, and moved the d states' centre up by up to 0.4 eV and the anion's p down by up to 0.6 in the five where those were compared, while another choice of orbitals often changes a share by 10 to 60% of itself."}, "notes": ["Our DFT code projects the states on free atoms' orbitals, made orthogonal by Löwdin's method, and our own script averages over energy, so counts and shares are approximate.", "A shell's centre is the mean energy of the middle 80% of its filled states, over all its element's atoms, and its marks are the means around their 10% and 90% points. Its count includes its share of the bonds, so a formally empty shell has one too.", "What a shell has below the lowest energy that is counted, as in the 2s bands of N, O and F, is left out, so its count can be short.", "Energies are from the valence-band top, and states are counted down to −12 eV. A shell may have gaps between its marks, so its centre is a mean and needn't be a level. Weight in a distant band can pull a mark far out, and the centre too.", "The U lowers the filled states of the shell that it acts on and raises the empty ones, so these figures depend on its size.", "The shares of the highest filled and the lowest empty state are means over any states that are degenerate with them. Those within 0.3 eV can differ, since a flatter band nearby can outweigh that state.", "The rest of the states lies in shells that aren't named, such as most elements' outer s, or in no orbital, as between the atoms. Most metals' empty p shells aren't projected on, so their neighbours' counts and shares take in part of that weight.", "The d shell of Y is wide enough to take in part of the neighbours' states, so its weight in the filled states can be too high.", "The remaining notes are on the crystal's structure and ground state.", "In our tests on oxides, the gap in r²SCAN with a U missed measured ones by 0.5 eV on average, and was about as often too wide as too narrow.", "r²SCAN+U can choose the wrong magnetic order, or give one to a crystal that really has none."], "caution": "The crystal's structure or ground state is in some doubt; see the notes after the results.", "structure": {"cell": {"a": 5.206, "b": 5.526, "c": 7.458, "alpha": 89.68, "beta": 89.76, "gamma": 89.92}, "sites": [["Y", "2i", 0.0171, 0.573, 0.2484], ["Y", "2i", 0.4797, 0.07, 0.247], ["Ni", "1a", 0, 0, 0], ["Ni", "1b", 0, 0, 0.5], ["Ni", "1e", 0.5, 0.5, 0], ["Mn", "1h", 0.5, 0.5, 0.5], ["O", "2i", 0.1041, 0.0322, 0.7577], ["O", "2i", 0.1857, 0.2929, 0.0534], ["O", "2i", 0.2019, 0.3126, 0.45], ["O", "2i", 0.2973, 0.8096, 0.0505], ["O", "2i", 0.3164, 0.7924, 0.4453], ["O", "2i", 0.3986, 0.5328, 0.7432]], "relaxed_in": "r²SCAN+U (U = 2.4 eV on Ni and 1.7 eV on Mn)", "starting_structure": "a guess, made by putting other elements into another crystal's structure, and relaxing or resizing it with learned potentials"}, "values": {"filled_shells": {"Y 4d": {"electrons_per_atom": 1.2, "centre_eV": -3.33, "lower_mark_eV": -5.5, "upper_mark_eV": -1.4}, "Ni 3d": {"electrons_per_atom": 8.1, "centre_eV": -3.35, "lower_mark_eV": -5.6, "upper_mark_eV": -1.1}, "Mn 3d": {"electrons_per_atom": 4.8, "centre_eV": -4.14, "lower_mark_eV": -5.9, "upper_mark_eV": -1.4}, "O 2p": {"electrons_per_atom": 5.0, "centre_eV": -2.81, "lower_mark_eV": -5.4, "upper_mark_eV": -0.9}}, "shares_within_0.3_eV_of_the_valence_band_top_percent": {"O 2p": 71, "Ni 3d": 22, "Y 4d": 2, "Mn 3d": 1, "the rest": 3}, "shares_within_0.3_eV_of_the_conduction_band_bottom_percent": {"O 2p": 56, "Ni 3d": 35, "Y 4d": 3, "Mn 3d": 1, "the rest": 5}, "shares_of_the_highest_filled_state_percent": {"O 2p": 72, "Ni 3d": 24, "Y 4d": 1, "the rest": 3}, "shares_of_the_lowest_empty_state_percent": {"O 2p": 56, "Ni 3d": 36, "Y 4d": 4, "the rest": 4}, "other_spins_edge_below_the_valence_band_top_eV": 0.58, "other_spins_edge_above_the_conduction_band_bottom_eV": 1.23, "top_and_bottom_have_opposite_spins": false}, "ground_state": {"method": "r²SCAN+U", "program": "our DFT code", "energy_above_hull_meV_per_atom": 0, "magnetic_order": "ferromagnetic"}, "notes_on_the_results": {"notes": ["The remaining notes are on the crystal's structure and ground state.", "The gap depends on the magnetic order: on the k-points of the final runs in r²SCAN+U, an order with opposed spins at +11.2 meV per Ni or Mn atom has a gap about 0.3 eV wider than the given order's."]}, "run_times": {"this_property": ["Our DFT code, r²SCAN+U single point with density of states (20 atoms, 144 k-points, 880-point k-mesh for the density of states, spin-polarised): 3.1 min on 16 vCPUs (AMD EPYC)."]}}